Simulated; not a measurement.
{"material": "amorphous Al₀.₆Zr₀.₄O₁.₄₆N₀.₁₆ on InAs", "family": "amorphous insulators on silicon, germanium and other cubic channels", "design": {"channel": "InAs", "host": "Al", "guest": "Zr", "share": 0.4, "nitrogen": 0.1}, "what": "one cell of amorphous Al₀.₆Zr₀.₄O₁.₄₆N₀.₁₆", "formula": "Al27Zr18N7O66", "method": "Quenched from the melt with the learned potential PET-MAD, which also gave the vibrations, and relaxed with its cell in r²SCAN (our DFT code). The gap with vibrations is from one snapshot, so its difference from the gap at rest is noisy. A gap is at Γ. It passes over one filled level for every 20 anions, and up to as many empty ones that are spread over fewer than ten atoms. The optical permittivity is from r²SCAN in VASP.", "check_against_measurements": {"summary": "This method failed its check, against internal photoemission from one group on 12 channels and photoemission from seven groups on silicon. Between channels, a change in the insulator's conduction edge over the channel's valence edge was 0.68 eV off (root mean square), where 0.5 was allowed and predicting no change gives 0.70. A change of insulator was 0.69 eV off for electrons, against 0.64, and 0.87 for holes, against 0.92. Without silica, both were about twice as far off as predicting no change. Against internal photoemission, the conduction edges of insulators other than silica lay 0.5 eV too low on silicon, on average, and 0.5 eV too high on germanium. Barriers for holes were 0.7 eV too high on average, and Al₂O₃'s and HfO₂'s on silicon 0.9 to 2.3 eV too high. Nine of the alloy channels weren't compared, SiGe among them. The channel's gap, which the barrier for electrons subtracts, is unchecked, as are the density, the permittivity and the bonds.", "properties": {}}, "caveats": ["By our own rule, a cell is partly crystallised if its cations' strongest Bragg peak is over half a perfect crystal's. Glassy ones have 0.15 to 0.4 of it, and some lie between.", "The hybrid's gaps of these glasses can miss those of real films by about 2 eV either way. Silica's is 9.9 eV against a measured 8.9 (Afanas'ev and Stesmans, 2000)."], "quench_ps": 14.4, "partly_crystallised": false, "density_g_cm3": 4.238, "optical_permittivity_zz": 3.811, "gap_ev": {"r2scan": 3.962, "hse06": 4.865, "dielectric_dependent_pbe0": 5.739, "dielectric_dependent_pbe0_with_vibrations": 5.691}, "cations": {"Al": {"anions_around": 4.519, "median_bond_angstrom": 1.819}, "Zr": {"anions_around": 6.556, "median_bond_angstrom": 2.174}}, "largest_force_left_ev_angstrom": 0.025, "structure_from_learned_potential": {"lattice_angstrom": [[11.166, 0.0, 0.0], [0.0, 11.166, 0.0], [0.0, 0.0, 11.166]], "sites_fractional": [["O", 0.4377, 0.9919, 0.4933], ["Zr", 0.9106, 0.1527, 0.5936], ["O", 0.4783, 0.1074, 0.7076], ["O", 0.0684, 0.5704, 0.6377], ["O", 0.3425, 0.5408, 0.1672], ["N", 0.1841, 0.4893, 0.3465], ["Al", 0.3324, 0.5578, 0.3277], ["Al", 0.7242, 0.6437, 0.6922], ["Zr", 0.382, 0.8353, 0.4254], ["O", 0.1031, 0.3397, 0.5435], ["O", 0.6606, 0.3565, 0.3366], ["Al", 0.2143, 0.5088, 0.0776], ["Al", 0.461, 0.5924, 0.5683], ["O", 0.6312, 0.8144, 0.181], ["Al", 0.7172, 0.6831, 0.2221], ["Al", 0.6339, 0.9631, 0.2728], ["Al", 0.2804, 0.2253, 0.0126], ["Al", 0.3658, 0.0779, 0.2088], ["Al", 0.5661, 0.2663, 0.049], ["O", 0.6123, 0.9043, 0.6814], ["O", 0.4907, 0.6586, 0.0085], ["O", 0.4016, 0.0138, 0.949], ["Al", 0.7387, 0.7797, 0.4359], ["O", 0.4954, 0.9852, 0.19], ["Al", 0.0845, 0.1048, 0.174], ["O", 0.9217, 0.2904, 0.7363], ["O", 0.0998, 0.1904, 0.3073], ["Al", 0.0233, 0.9197, 0.7885], ["Zr", 0.7711, 0.0533, 0.0295], ["O", 0.9644, 0.5999, 0.9105], ["O", 0.5971, 0.3849, 0.7526], ["O", 0.9733, 0.1257, 0.0626], ["Zr", 0.4891, 0.2657, 0.3364], ["O", 0.8636, 0.8901, 0.063], ["Zr", 0.2051, 0.7102, 0.6264], ["Al", 0.4888, 0.5402, 0.1133], ["O", 0.7896, 0.0175, 0.5936], ["O", 0.0087, 0.0706, 0.736], ["O", 0.8909, 0.3423, 0.2018], ["O", 0.891, 0.2376, 0.4349], ["Zr", 0.593, 0.0507, 0.5497], ["Al", 0.3754, 0.1971, 0.6274], ["N", 0.7963, 0.753, 0.5863], ["O", 0.0199, 0.0283, 0.4918], ["O", 0.0845, 0.7537, 0.1496], ["N", 0.2363, 0.1022, 0.1112], ["N", 0.7175, 0.67, 0.8583], ["O", 0.2454, 0.1344, 0.578], ["O", 0.7144, 0.2331, 0.6243], ["Al", 0.314, 0.3846, 0.8417], ["Zr", 0.0516, 0.3626, 0.3762], ["O", 0.6975, 0.2056, 0.1204], ["O", 0.4009, 0.5166, 0.8512], ["O", 0.6282, 0.8908, 0.4183], ["O", 0.7889, 0.0249, 0.2324], ["O", 0.706, 0.6347, 0.3847], ["N", 0.5593, 0.6361, 0.6938], ["O", 0.3412, 0.1679, 0.3438], ["Zr", 0.8502, 0.7381, 0.9494], ["Al", 0.5987, 0.3446, 0.5993], ["Zr", 0.9861, 0.471, 0.7858], ["O", 0.6233, 0.1179, 0.3642], ["Zr", 0.9238, 0.6086, 0.5306], ["O", 0.8337, 0.5234, 0.6731], ["O", 0.4404, 0.8027, 0.8591], ["Al", 0.3573, 0.664, 0.8923], ["O", 0.4481, 0.6485, 0.4111], ["O", 0.2291, 0.6356, 0.9865], ["O", 0.6014, 0.5684, 0.2134], ["O", 0.8195, 0.6275, 0.1085], ["O", 0.2471, 0.7065, 0.7833], ["O", 0.0342, 0.7378, 0.4481], ["O", 0.3963, 0.2531, 0.905], ["O", 0.7665, 0.4231, 0.9177], ["O", 0.8686, 0.8737, 0.8098], ["Al", 0.7733, 0.8861, 0.6827], ["Al", 0.1967, 0.8522, 0.2196], ["Al", 0.9043, 0.9057, 0.2149], ["Zr", 0.0136, 0.1844, 0.888], ["N", 0.1151, 0.9011, 0.9187], ["O", 0.4438, 0.4352, 0.3388], ["Al", 0.1567, 0.7729, 0.0075], ["Zr", 0.5029, 0.8612, 0.0345], ["O", 0.3928, 0.7685, 0.5985], ["Al", 0.5052, 0.7913, 0.7171], ["O", 0.5721, 0.4771, 0.5227], ["Al", 0.5963, 0.5129, 0.3652], ["O", 0.8302, 0.1332, 0.8804], ["O", 0.1889, 0.1484, 0.8978], ["O", 0.3034, 0.5487, 0.5793], ["Al", 0.0532, 0.8786, 0.5169], ["Zr", 0.7424, 0.2813, 0.8105], ["O", 0.0572, 0.8288, 0.6644], ["Al", 0.2397, 0.9963, 0.9745], ["O", 0.2842, 0.8564, 0.0788], ["N", 0.9456, 0.5182, 0.3806], ["Zr", 0.073, 0.6238, 0.2948], ["O", 0.4521, 0.2218, 0.1512], ["O", 0.3361, 0.3358, 0.6843], ["O", 0.1637, 0.4251, 0.7808], ["O", 0.8371, 0.7958, 0.3064], ["Zr", 0.7785, 0.2299, 0.2899], ["O", 0.0568, 0.958, 0.2411], ["O", 0.9938, 0.3597, 0.9428], ["O", 0.2536, 0.7277, 0.3144], ["Al", 0.4754, 0.1209, 0.8621], ["O", 0.29, 0.956, 0.3007], ["Zr", 0.5924, 0.5312, 0.8711], ["Al", 0.2102, 0.4242, 0.6247], ["O", 0.6412, 0.9462, 0.9704], ["O", 0.5492, 0.4213, 0.0284], ["O", 0.0658, 0.5121, 0.1328], ["Zr", 0.1981, 0.074, 0.4279], ["O", 0.4973, 0.2397, 0.5273], ["O", 0.2457, 0.3773, 0.0017], ["O", 0.2133, 0.8815, 0.5008], ["O", 0.6111, 0.185, 0.9159], ["Zr", 0.9034, 0.4608, 0.0682]]}, "structure_after_r2scan": {"lattice_angstrom": [[10.963, -0.076, -0.195], [-0.076, 11.037, 0.038], [-0.195, 0.038, 11.419]], "sites_fractional": [["O", 0.4363, 0.9953, 0.4968], ["Zr", 0.9216, 0.1588, 0.5925], ["O", 0.4798, 0.1124, 0.7096], ["O", 0.0647, 0.5619, 0.6339], ["O", 0.3441, 0.5416, 0.1683], ["N", 0.1842, 0.4871, 0.3499], ["Al", 0.3333, 0.56, 0.3256], ["Al", 0.7244, 0.6455, 0.6934], ["Zr", 0.389, 0.8337, 0.4283], ["O", 0.0927, 0.3316, 0.5477], ["O", 0.6617, 0.3592, 0.3369], ["Al", 0.2144, 0.5083, 0.0757], ["Al", 0.4603, 0.5883, 0.5695], ["O", 0.6299, 0.8153, 0.181], ["Al", 0.7214, 0.6843, 0.2226], ["Al", 0.6333, 0.9631, 0.2711], ["Al", 0.2955, 0.2267, 0.0276], ["Al", 0.3656, 0.0729, 0.2095], ["Al", 0.5574, 0.269, 0.0414], ["O", 0.6128, 0.9058, 0.6786], ["O", 0.4907, 0.6626, 0.009], ["O", 0.3999, 0.0144, 0.948], ["Al", 0.7365, 0.7809, 0.4358], ["O", 0.5001, 0.9939, 0.1818], ["Al", 0.0834, 0.1056, 0.1734], ["O", 0.9226, 0.2936, 0.7403], ["O", 0.0975, 0.1885, 0.3056], ["Al", 0.0279, 0.9207, 0.7847], ["Zr", 0.7685, 0.0621, 0.0291], ["O", 0.9677, 0.6078, 0.9139], ["O", 0.5947, 0.382, 0.7499], ["O", 0.9709, 0.1293, 0.0619], ["Zr", 0.4886, 0.2662, 0.3348], ["O", 0.8609, 0.8944, 0.0667], ["Zr", 0.2029, 0.706, 0.6236], ["Al", 0.4909, 0.5438, 0.1119], ["O", 0.7929, 0.0206, 0.5905], ["O", 0.0143, 0.0751, 0.7372], ["O", 0.8912, 0.341, 0.2002], ["O", 0.8881, 0.2372, 0.4341], ["Zr", 0.5954, 0.0572, 0.5518], ["Al", 0.374, 0.1992, 0.6264], ["N", 0.7957, 0.7536, 0.585], ["O", 0.0188, 0.0284, 0.491], ["O", 0.0845, 0.7506, 0.1482], ["N", 0.2338, 0.0982, 0.1124], ["N", 0.7197, 0.6712, 0.8566], ["O", 0.2442, 0.1355, 0.5679], ["O", 0.7139, 0.2329, 0.6241], ["Al", 0.311, 0.3795, 0.8461], ["Zr", 0.0512, 0.3577, 0.3782], ["O", 0.6876, 0.2069, 0.1219], ["O", 0.4002, 0.5144, 0.8529], ["O", 0.6176, 0.8851, 0.4121], ["O", 0.7884, 0.0287, 0.2333], ["O", 0.7178, 0.6303, 0.3881], ["N", 0.5573, 0.6343, 0.696], ["O", 0.3413, 0.1646, 0.3381], ["Zr", 0.8525, 0.7462, 0.9494], ["Al", 0.5997, 0.3461, 0.5996], ["Zr", 0.983, 0.4774, 0.7908], ["O", 0.623, 0.1185, 0.3659], ["Zr", 0.9127, 0.5994, 0.5233], ["O", 0.8298, 0.5229, 0.6728], ["O", 0.4401, 0.8028, 0.8554], ["Al", 0.3557, 0.663, 0.8897], ["O", 0.4522, 0.6477, 0.4166], ["O", 0.2292, 0.6347, 0.9836], ["O", 0.5988, 0.5728, 0.2201], ["O", 0.8185, 0.6287, 0.1086], ["O", 0.2439, 0.699, 0.7784], ["O", 0.0312, 0.7306, 0.4532], ["O", 0.4077, 0.2556, 0.9147], ["O", 0.7676, 0.4214, 0.9133], ["O", 0.8714, 0.8739, 0.8051], ["Al", 0.7756, 0.8886, 0.6781], ["Al", 0.2006, 0.8484, 0.2178], ["Al", 0.902, 0.9087, 0.2161], ["Zr", 0.0169, 0.1884, 0.8901], ["N", 0.1133, 0.8983, 0.9188], ["O", 0.4426, 0.4354, 0.3422], ["Al", 0.1555, 0.7703, 0.0094], ["Zr", 0.502, 0.8614, 0.0332], ["O", 0.3905, 0.7687, 0.5982], ["Al", 0.5046, 0.7912, 0.7186], ["O", 0.5783, 0.4798, 0.5237], ["Al", 0.5977, 0.5138, 0.3682], ["O", 0.8324, 0.1295, 0.8789], ["O", 0.1947, 0.1527, 0.9038], ["O", 0.3012, 0.5431, 0.5817], ["Al", 0.0504, 0.8768, 0.5159], ["Zr", 0.7426, 0.2776, 0.8075], ["O", 0.062, 0.8331, 0.6623], ["Al", 0.2373, 0.9991, 0.9754], ["O", 0.2869, 0.8547, 0.0814], ["N", 0.9434, 0.5132, 0.3751], ["Zr", 0.072, 0.6208, 0.2973], ["O", 0.4397, 0.2311, 0.1445], ["O", 0.3285, 0.3305, 0.6926], ["O", 0.1592, 0.4222, 0.7844], ["O", 0.835, 0.7995, 0.3082], ["Zr", 0.7769, 0.2306, 0.2882], ["O", 0.0594, 0.9565, 0.2427], ["O", 0.9944, 0.3639, 0.9458], ["O", 0.2569, 0.7235, 0.3142], ["Al", 0.476, 0.1192, 0.861], ["O", 0.2994, 0.9496, 0.3], ["Zr", 0.594, 0.5291, 0.8686], ["Al", 0.2003, 0.4224, 0.631], ["O", 0.6424, 0.9441, 0.9679], ["O", 0.5557, 0.4277, 0.0303], ["O", 0.0682, 0.5101, 0.1346], ["Zr", 0.2005, 0.0667, 0.4226], ["O", 0.4932, 0.2432, 0.526], ["O", 0.2499, 0.3769, 0.003], ["O", 0.2108, 0.8803, 0.4914], ["O", 0.6169, 0.1822, 0.9182], ["Zr", 0.9021, 0.4608, 0.0681]]}, "run_times": ["r²SCAN and HSE06 on the channel's crystal in our DFT code (8 atoms): 52 s on 16 vCPUs (AMD EPYC).", "melt, quench and vibrations of the glass with PET-MAD, 6 runs (118 atoms): 1,166 to 4,016 s each on 4 vCPUs (AMD EPYC, Intel Xeon).", "r²SCAN relaxation of the glass in our DFT code, 6 runs (118 atoms): 136 to 766 s each on 16 vCPUs (AMD EPYC, Intel Xeon).", "levels of the glass in our DFT code, once with HSE06 and twice with dielectric-dependent PBE0, 6 runs (118 atoms): 195 to 764 s each on 16 vCPUs (AMD EPYC, Intel Xeon).", "melt and quench of the insulator on the channel with PET-MAD, 10 runs (270 atoms): 1,027 to 1,771 s each on 16 vCPUs (AMD EPYC).", "r²SCAN relaxation of the stack in our DFT code, 10 runs (270 atoms): 375 to 849 s each on 16 vCPUs (AMD EPYC, Intel Xeon)."]}